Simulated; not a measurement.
{"formula": "Ac4Ir2S", "space_group": "R-3m", "property": "plasma frequency and Fermi velocity", "method": {"name": "r²SCAN+rVV10", "program": "The DFT code and BoltzTraP2 26.3.1", "known_error": "In our tests on 28 metals, its plasma frequencies missed the measured ones by 13% in the median and were mostly too high, most of all in the magnets Fe and FeSn, at 1.7 and 2.6 times the measured."}, "notes": ["BoltzTraP2 interpolated the bands from 1909 irreducible k-points. The sums over the Fermi surface are at 300 K, without spin–orbit coupling. The plasma frequency is Drude's, unscreened. All electrons are taken to have one mean free path λ, which isn't calculated. Correlations that make electrons heavier are left out."], "caution": "Some of these results are doubtful; see the notes after them.", "structure": {"cell": {"a": 4.328, "c": 42.174}, "sites": [["Ac", "6c", 0, 0, 0.1235], ["Ac", "6c", 0, 0, 0.2867], ["Ir", "6c", 0, 0, 0.421], ["S", "3a", 0, 0, 0]], "relaxed_in": "r²SCAN+rVV10", "starting_structure": "a calculated one from the Alexandria database"}, "values": {"plasma_frequency_eV": 0.66, "rms_fermi_velocity_1e5_m_per_s": 2.19, "resistivity_times_mean_free_path_1e-16_ohm_m2": 272, "lowest_plasma_frequency_eV": 0.42, "highest_plasma_frequency_eV": 0.75, "resistivity_times_mean_free_path_along_best_axis_1e-16_ohm_m2": 218, "resistivity_times_mean_free_path_along_worst_axis_1e-16_ohm_m2": 536}, "ground_state": {"method": "r²SCAN+rVV10", "program": "dft", "energy_above_hull_meV_per_atom": 0, "magnetic_order": "none"}, "notes_on_the_results": {"notes": ["The plasma frequency is 0.75 eV in the ab plane and 0.42 along c, with a root mean square of 0.66. On their own k-mesh, these sums have 0.11 states per eV and atom at the Fermi level.", "The resistivity times λ is 218 × 10⁻¹⁶ Ω m² in the ab plane and 536 along c, with a harmonic mean of 272.", "In this method it has few carriers, whose number rests on a slight overlap of the bands, so these figures are only rough.", "The remaining notes are on the crystal's structure and ground state.", "The ground state's bands, in r²SCAN+rVV10, touch or overlap only slightly, and that functional can close a real gap."]}, "run_times": {"this_property": ["r²SCAN+rVV10 single point with band energies (7 atoms, 256 k-points, bands at 49 k-points): 39 s on 4 vCPUs (Intel Xeon).", "r²SCAN+rVV10 single point with band energies, 8 runs (7 atoms, 256 k-points): from 15 s (bands at 111 k-points) to 2.7 min (bands at 1,909 k-points) on 16 vCPUs (Intel Xeon), summing to 7.6 min.", "BoltzTraP2, band interpolation and Boltzmann transport, 5 runs (7 atoms, 4 bands): from 2 s (49 irreducible k-points) to 23 s (1,909 irreducible k-points) on 4 vCPUs (AMD EPYC), summing to 37 s.", "Together these used 2.1 vCPU-hours."]}}